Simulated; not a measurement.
{"formula": "C16H10BrF3N2O", "space_group": "P-1", "property": "electric field gradients and quadrupole couplings", "method": {"name": "r²SCAN+rVV10", "program": "dft", "known_error": "In our tests on 74 crystals, 83 quadrupole couplings of various elements lay typically 10% from the measured ones, and within 25% four times in five, though small ones can be far off."}, "notes": ["The gradients are for atoms at rest. Vzz is the tensor's principal value of largest size. A coupling is the size of eQVzz/h, for the isotope's tabulated quadrupole moment Q (Stone, IAEA, INDC(NDS)-0833, 2021). A site's number counts its element's sites in the structure's order.", "Our tests had no ²H, and no ¹⁴N in a molecule. Where water or a CH₃, NH₃ or NH₄ group turns, a measured coupling is an average, and can be far smaller.", "The remaining notes are on the crystal's structure and ground state.", "In a crystal of molecules, the gap in r²SCAN+rVV10 was typically 35 to 45% narrower than by G₀W₀ in our tests."], "caution": "Some of these results are doubtful; see the notes after them.", "structure": {"cell": {"a": 6.926, "b": 7.079, "c": 15.463, "alpha": 101.13, "beta": 79.59, "gamma": 96.96}, "sites": [["C", "2i", 0.0649, 0.0807, 0.3298], ["C", "2i", 0.0964, 0.2914, 0.3126], ["C", "2i", 0.1075, 0.9625, 0.1618], ["C", "2i", -0.005, 0.0729, 0.7473], ["C", "2i", 0.1356, 0.3206, 0.2166], ["C", "2i", 0.1418, 0.8062, 0.0928], ["C", "2i", 0.1578, 0.1513, 0.1446], ["C", "2i", 0.1685, 0.2688, 0.4998], ["C", "2i", 0.2238, 0.8404, 0.008], ["C", "2i", 0.2563, 0.0453, 0.3576], ["C", "2i", 0.2378, 0.1808, 0.0578], ["C", "2i", 0.2772, 0.3875, 0.3565], ["C", "2i", 0.2719, 0.0262, -0.011], ["C", "2i", 0.2167, 0.0846, 0.7438], ["C", "2i", 0.308, 0.2432, 0.4158], ["C", "2i", 0.5059, 0.2651, 0.4385], ["H", "2i", -0.0341, 0.2155, 0.7378], ["H", "2i", 0.1059, 0.6602, 0.1057], ["H", "2i", 0.0319, 0.6309, 0.655], ["H", "2i", 0.0514, 0.9249, 0.6125], ["H", "2i", 0.2412, 0.9244, 0.3931], ["H", "2i", 0.2547, 0.5313, 0.3945], ["H", "2i", 0.2751, 0.3276, 0.0459], ["H", "2i", 0.3741, 1.0244, 0.3002], ["H", "2i", 0.3364, 0.0485, 0.9223], ["H", "2i", 0.41, 0.3961, 0.3065], ["O", "2i", 0.1589, 0.4854, 0.2009], ["N", "2i", 0.0565, 0.2878, 0.565], ["N", "2i", 0.3383, 0.7188, 0.543], ["Br", "2i", 0.2711, 0.6251, 0.9156], ["F", "2i", 0.2763, 0.9151, 0.7534], ["F", "2i", 0.2797, 0.2204, 0.8091], ["F", "2i", 0.3177, 0.1283, 0.6664]], "relaxed_in": "r²SCAN+rVV10", "starting_structure": "a measured one from the Crystallography Open Database"}, "values": {"sites": {"C1": {"Vzz_1e21_V_per_m2": -1.24, "asymmetry": 0.19}, "C2": {"Vzz_1e21_V_per_m2": -1.14, "asymmetry": 0.75}, "C3": {"Vzz_1e21_V_per_m2": 2.74, "asymmetry": 0.48}, "C4": {"Vzz_1e21_V_per_m2": -1.35, "asymmetry": 0.89}, "C5": {"Vzz_1e21_V_per_m2": 4.93, "asymmetry": 0.15}, "C6": {"Vzz_1e21_V_per_m2": 2.76, "asymmetry": 0.33}, "C7": {"Vzz_1e21_V_per_m2": 2.18, "asymmetry": 0.27}, "C8": {"Vzz_1e21_V_per_m2": -3.31, "asymmetry": 0.05}, "C9": {"Vzz_1e21_V_per_m2": -3.72, "asymmetry": 0.34}, "C10": {"Vzz_1e21_V_per_m2": 2.13, "asymmetry": 0.42}, "C11": {"Vzz_1e21_V_per_m2": 3.55, "asymmetry": 0.1}, "C12": {"Vzz_1e21_V_per_m2": 2.2, "asymmetry": 0.73}, "C13": {"Vzz_1e21_V_per_m2": 2.63, "asymmetry": 0.27}, "C14": {"Vzz_1e21_V_per_m2": -4.41, "asymmetry": 0.03}, "C15": {"Vzz_1e21_V_per_m2": -1.84, "asymmetry": 0.92}, "C16": {"Vzz_1e21_V_per_m2": -3.38, "asymmetry": 0.01}, "H1": {"Vzz_1e21_V_per_m2": 2.49, "asymmetry": 0.03, "isotope": "2H", "quadrupole_coupling_size_MHz": 0.172, "highest_NQR_line_MHz": 0.13}, "H2": {"Vzz_1e21_V_per_m2": 2.76, "asymmetry": 0.09, "isotope": "2H", "quadrupole_coupling_size_MHz": 0.191, "highest_NQR_line_MHz": 0.147}, "H3": {"Vzz_1e21_V_per_m2": 2.65, "asymmetry": 0.01, "isotope": "2H", "quadrupole_coupling_size_MHz": 0.183, "highest_NQR_line_MHz": 0.138}, "H4": {"Vzz_1e21_V_per_m2": 2.61, "asymmetry": 0.05, "isotope": "2H", "quadrupole_coupling_size_MHz": 0.18, "highest_NQR_line_MHz": 0.137}, "H5": {"Vzz_1e21_V_per_m2": 2.72, "asymmetry": 0.03, "isotope": "2H", "quadrupole_coupling_size_MHz": 0.188, "highest_NQR_line_MHz": 0.142}, "H6": {"Vzz_1e21_V_per_m2": 2.72, "asymmetry": 0.02, "isotope": "2H", "quadrupole_coupling_size_MHz": 0.188, "highest_NQR_line_MHz": 0.142}, "H7": {"Vzz_1e21_V_per_m2": 2.84, "asymmetry": 0.04, "isotope": "2H", "quadrupole_coupling_size_MHz": 0.196, "highest_NQR_line_MHz": 0.149}, "H8": {"Vzz_1e21_V_per_m2": 2.72, "asymmetry": 0.03, "isotope": "2H", "quadrupole_coupling_size_MHz": 0.188, "highest_NQR_line_MHz": 0.142}, "H9": {"Vzz_1e21_V_per_m2": 2.9, "asymmetry": 0.06, "isotope": "2H", "quadrupole_coupling_size_MHz": 0.2, "highest_NQR_line_MHz": 0.153}, "H10": {"Vzz_1e21_V_per_m2": 2.69, "asymmetry": 0.05, "isotope": "2H", "quadrupole_coupling_size_MHz": 0.186, "highest_NQR_line_MHz": 0.142}, "O": {"Vzz_1e21_V_per_m2": -17.5, "asymmetry": 0.22, "isotope": "17O", "quadrupole_coupling_size_MHz": 10.8, "highest_NQR_line_MHz": 3.21}, "N1": {"Vzz_1e21_V_per_m2": -8.28, "asymmetry": 0.08, "isotope": "14N", "quadrupole_coupling_size_MHz": 4.09, "highest_NQR_line_MHz": 3.16}, "N2": {"Vzz_1e21_V_per_m2": -8.3, "asymmetry": 0.06, "isotope": "14N", "quadrupole_coupling_size_MHz": 4.1, "highest_NQR_line_MHz": 3.14}, "Br": {"Vzz_1e21_V_per_m2": 73.5, "asymmetry": 0.12, "Vzz_axis": "towards a neighbouring C", "isotope": "79Br", "quadrupole_coupling_size_MHz": 549, "highest_NQR_line_MHz": 275}, "F1": {"Vzz_1e21_V_per_m2": 26.7, "asymmetry": 0.02}, "F2": {"Vzz_1e21_V_per_m2": 27.1, "asymmetry": 0.04}, "F3": {"Vzz_1e21_V_per_m2": 27.4, "asymmetry": 0.03}}}, "ground_state": {"method": "r²SCAN+rVV10", "program": "dft", "energy_above_hull_meV_per_atom": 346, "magnetic_order": "none"}, "notes_on_the_results": {"notes": ["By Löwdin's projections, Br's p orbital along the axis of Vzz holds 1.20 electrons, and the two across it 1.94 each on average. These counts move charge from anions to cations, so they compare only between sites with like neighbours, and to about 0.03 electron. In our tests such counts followed large changes of a gradient, but not always those of about 10%.", "Where the asymmetry is near 1, Vzz's sign and axis say little.", "The remaining notes are on the crystal's structure and ground state.", "The crystal's relaxation moved far from the starting structure.", "Its volume ends 8% smaller and its cell's c ends 7% shorter than in the measured structure from which it began. The calculation leaves out thermal and zero-point expansion."]}, "run_times": {"this_property": ["r²SCAN+rVV10 single point with electric field gradients (66 atoms, 60 k-points): 40 s on 16 vCPUs (Intel Xeon).", "r²SCAN+rVV10 single point (66 atoms, 60 k-points): 57 s on 16 vCPUs (Intel Xeon).", "Together these used 26 vCPU-minutes."]}}